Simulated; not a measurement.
{"formula": "K3Cr3TaSe8", "space_group": "R-3m", "property": "relaxed structure and formation energy", "method": {"name": "r²SCAN+rVV10", "program": "dft", "known_error": "On compounds with a large volume per atom in our tests, it missed measured formation enthalpies by 0.06 eV per atom and volumes by 1.7% on average. Its competing phases and elements may have used any of our builds. Put on one zero, their energies agreed within 0.13 meV per atom in nine of ten, but about one magnetic run in fifty ended in another state."}, "notes": ["A learned potential took the relaxation's first steps, and DFT finished it. No distortion of lower symmetry was looked for, except any that an order of spins or orbitals brings, so the crystal may be unstable against one.", "The values with spin–orbit coupling rest on a further run, with no atom moved and the spins started along c. All the others leave it out.", "The hull is built from a list of measured and predicted phases of these elements, in the same method. Most of those were relaxed by a learned potential and then loosely by DFT, which in a few left the potential's cell as it was.", "In our tests the cohesive energies of 22 transition metals missed by 0.4 eV per atom on average, and a compound carries its elements' errors in proportion.", "The states at the Fermi level are averaged over about 0.1 eV.", "A label such as Se1 counts that element's sites, in the structure's order.", "The formation energy is relative to bcc K, antiferromagnetic bcc Cr, bcc Ta and trigonal Se.", "Our list of phases has no other structure of this formula, so none was compared.", "Without a U, r²SCAN+rVV10 can turn an insulating sulfide or selenide with moments into a metal, as r²SCAN did GaV₄S₈ in our tests, though most such metals had no gap in HSE06 either.", "r²SCAN+rVV10 can give a metal moments that are too large, or that the real one lacks, and can choose the wrong order."], "caution": "Some of these results are doubtful; see the notes after them.", "structure": {"cell": {"a": 7.521, "c": 22.559}, "sites": [["K", "9d", 0.5, 0, 0.5], ["Cr", "9e", 0.5, 0, 0], ["Ta", "3a", 0, 0, 0], ["Se", "6c", 0, 0, 0.2728], ["Se", "18h", 0.1642, 0.8358, 0.6045]], "relaxed_in": "r²SCAN+rVV10", "before_relaxation": {"source": "a calculated one from the Alexandria database", "space_group": "R-3m", "cell": {"a": 7.6, "c": 22.893}, "sites": [["K", "9d", 0.5, 0, 0.5], ["Cr", "9e", 0.5, 0, 0], ["Ta", "3a", 0, 0, 0], ["Se", "6c", 0, 0, 0.274], ["Se", "18h", 0.1641, 0.8359, 0.6057]]}}, "values": {"formation_energy_eV_per_atom": -1.067, "energy_above_hull_meV_per_atom": 42, "cohesive_energy_eV_per_atom": 4.0, "band_gap_eV": 0.0, "states_at_fermi_level_per_eV_per_atom": 0.16, "unenhanced_sommerfeld_coefficient_mJ_per_K2_per_mol_of_atoms": 0.38, "density_g_per_cm3": 4.9, "volume_Å3_per_atom": 24.56, "magnetic_order": "ferromagnetic", "kind_of_order_is_decided_in_this_method": false, "net_moment_μB_per_formula_unit": 10.0, "formation_energy_with_spin_orbit_eV_per_atom": -1.066, "band_gap_with_spin_orbit_eV": 0.0, "states_at_fermi_level_with_spin_orbit_per_eV_per_atom": 0.16, "dimensions_of_bonding": 3, "is_polar": false, "nearest_neighbours_Å": {"Cr–Se": 2.56, "Ta–Se": 2.61, "K–Se": 3.22}, "neighbours": {"K": "6 Se (4 at 3.22 and 2 at 3.23 Å)", "Cr": "6 Se (2 at 2.56 and 4 at 2.57 Å) [CrSe₆ octahedron, angles 86 to 94°]", "Ta": "6 Se at 2.61 Å [TaSe₆ octahedron, angles 86 to 94°]", "Se1": "3 Cr at 2.56 Å and 3 K at 3.23 Å", "Se2": "2 Cr at 2.57 Å, 1 Ta at 2.61 Å and 2 K at 3.22 Å"}, "shortest_distances_of_other_pairs_Å": {"K–K": 3.76, "Cr–Cr": 3.76, "Cr–Ta": 3.76}, "lowest_mixture_of_other_formulas": [{"formula": "KCr3Se5", "space_group": "C2/m", "share_of_atoms": 0.4, "formation_energy_eV_per_atom": -0.995, "structure_is_by_analogy": true}, {"formula": "KCrSe2", "space_group": "R-3m", "share_of_atoms": 0.267, "formation_energy_eV_per_atom": -1.133, "structure_is_by_analogy": true}, {"formula": "K3TaSe4", "space_group": "Cmc2_1", "share_of_atoms": 0.178, "formation_energy_eV_per_atom": -1.31, "structure_is_from": "our own calculations"}, {"formula": "KTa2Se4", "space_group": "P-6m2", "share_of_atoms": 0.156, "formation_energy_eV_per_atom": -1.128, "structure_is_from": "our own calculations"}], "energy_above_that_mixture_meV_per_atom": 42}, "notes_on_the_results": {"notes": ["Through its 6 Se, Cr shares edges with 4 Cr and 2 Ta. Through its 6 Se, Ta shares edges with 6 Cr. That count leaves out K.", "The magnetic order is undecided, since the lowest states are too close to rank with confidence.", "The Ta ions lie on a symmetry axis and, by a rough count from the net moment, may have their d level partly filled, and no run started from a Jahn–Teller distortion that alternates from ion to ion. So r²SCAN+rVV10 could have missed a gap that needs such a distortion, or an order of the orbitals or charges.", "Its Fermi level lies about 0.3 eV above a gap of about 0.6 eV, with 1 electron between them for every 15 atoms."]}, "run_times": {"relaxation_and_ground_state": ["The learned potential PET-OMat, first guess at the structure, which DFT may not use (15 atoms): 10 s on 4 vCPUs (AMD EPYC).", "r²SCAN+rVV10 single point (15 atoms, 25 k-points, spin-polarised): 16 s on 4 vCPUs (Intel Xeon).", "r²SCAN+rVV10 single point, 17 runs (spin-polarised): from 10 s (15 atoms, 108 k-points, light settings) to 2.4 min (60 atoms, 64 k-points, light settings) on 16 vCPUs, summing to 12 min.", "r²SCAN+rVV10 relaxation (15 atoms, 100 k-points, spin-polarised, 5 steps): 18 s on 16 vCPUs (Intel Xeon).", "r²SCAN+rVV10 single point with band energies, 2 runs (15 atoms, 400 k-points, spin-polarised): 41 s (bands at 13 k-points) and 71 s (bands at 90 k-points) on 16 vCPUs (Intel Xeon).", "r²SCAN+rVV10 single point with density of states (15 atoms, 4×4×4 k-mesh, 8×8×8 k-mesh for the density of states, spin-polarised): 24 s on 16 vCPUs (Intel Xeon).", "r²SCAN+rVV10+SOC single point with density of states (15 atoms, 4×4×4 k-mesh, 8×8×8 k-mesh for the density of states): 61 s on 16 vCPUs (Intel Xeon).", "Together these used 4.1 vCPU-hours."]}}